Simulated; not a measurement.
{"formula": "SrTeSe2", "space_group": "Pm", "property": "optical response and colour of a metal", "method": {"name": "r²SCAN+rVV10", "program": "dft", "known_error": "In our tests on 21 metals, its reflectance near 633 nm missed the measured one by 4 percentage points in the median, but by 19 to 28 in copper, TiN and AuAl₂, and in an earlier test by 38 in VN."}, "notes": ["The spectrum is that of independent particles, without local fields or spin–orbit coupling. The free electrons' damping isn't calculated, but taken as 0.1 eV. The transitions between bands are smeared by 0.1 eV, and their lifetimes, which would smooth peaks and dips, are left out.", "The lowest plasmon is taken as the first energy at which ε₁ rises through zero with an ε₂ under 2, or under 5 if that zero is sharp. The strongest peak of energy loss can lie far higher. Over 8 eV ε₁ often grazes zero, so the plasmon can be many eV wide, and another zero could have counted. Its energy hasn't been tested against measurement."], "values": {"unscreened_plasma_energy_of_free_electrons_eV": 5.12, "least_unscreened_plasma_energy_over_polarisations_eV": 0.34, "polarisation_of_plasmon_and_onset": "in the direction in which the crystal conducts best", "lowest_plasmon_eV": 15.19, "interband_onset_eV": 0.34, "reflectance_percent": {"450 nm": 38, "550 nm": 36, "633 nm": 37, "650 nm": 38}, "permittivity_at_633_nm": {"ε1": -0.66, "ε2": 4.3}, "interband_ε2": {"0.5 eV": 11, "0.75 eV": 20, "1 eV": 5.6, "1.25 eV": 2.6, "1.5 eV": 2.3, "2 eV": 3.9, "3 eV": 4.8, "5 eV": 5.1}, "plasmonic_quality_−ε1/ε2_at_633_nm": 0.15, "colour_CIELAB": {"L*": 67, "a*": 0, "b*": -1, "C*": 1}, "sunlight_absorbed_by_an_opaque_piece_percent": 51, "daylight_through_a_10_nm_film_percent": 59, "width_of_hyperbolic_range_eV": 2.38, "absorption_of_a_small_sphere_in_water_um2_per_um3": {"400 to 700 nm": 25, "700 to 1350 nm": 7.0}, "mean_interband_ε2_from_800_to_2500_nm": 8.7}, "structure": {"cell": {"a": 4.194, "b": 5.003, "c": 5.807, "beta": 106.06}, "sites": [["Sr", "1a", 0, 0, 0], ["Te", "1b", 0.4543, 0.5, 0.4323], ["Se", "1a", 0.6904, 0, 0.4419], ["Se", "1b", 0.4678, 0.5, 0.9194]], "relaxed_in": "r²SCAN+rVV10", "starting_structure": "a calculated one from the Alexandria database"}, "ground_state": {"method": "r²SCAN+rVV10", "program": "dft", "energy_above_hull_meV_per_atom": 94, "magnetic_order": "none"}, "notes_on_the_results": {"notes": ["A reflectance is a flat surface's at normal incidence, and the colour is that of its mirror reflection in daylight. They and ε are means over polarisations. The film is free-standing, and the sunlight is AM1.5G. The sphere is far smaller than the wavelength, and a value for a range is a mean over photon energy.", "The crystal is so anisotropic that the film is calculated from the whole tensor of ε, and not from its mean. The film's value is the daylight that passes through flat grains which are much wider than the wavelength, averaged over all their orientations, for unpolarised light that falls face on. A single crystal 10 nm thick would pass 41 to 73%, depending on its orientation. A film whose grains are far smaller than its thickness would pass 57%, by Bruggeman's effective medium. We haven't tested either model of the grains against a measured film, and grains of a size between them can give a value outside both.", "The free electrons' plasma energy is 5.12 eV (6.7 along c, 5.8 along b and 0.3 perpendicular to the bc plane). The plasmon is given for light polarised in the direction in which the crystal conducts best. That polarisation's ε₁ first rises through zero at 3.52 eV, but with an ε₂ of 2.4 that is too damped to count as a plasmon. With such a loss a zero counts only if its width is under a fifth of its energy, and this one's width is 1.11 eV. The lowest zero that is sharp, or has little loss, is the plasmon at 15.19 eV.", "Up to 8 eV, the mean ε₂ of the transitions between bands has local peaks of 22 at 0.7 eV, 5.2 at 2.8 eV and 7.3 at 5.8 eV. For light polarised in the direction in which the crystal conducts best, the ε₂ of the transitions between bands first reaches 1 at 0.34 eV. A clear window, in which it stays under 1 just above the plasmon, is looked for only where the plasmon lies under 5 eV.", "At 633 nm, by axis, ε is −8.2 + 7.9i along c, 0.20 + 4.3i along b and 6.0 + 0.79i perpendicular to the bc plane. Depending on the polarisation, the reflectance runs from 18 to 66%, a contrast of 48 points.", "Between 0.5 and 5 eV, a small sphere of it in water absorbs with its most prominent peak at 3.04 eV, where its cross-section for each volume is 39 μm² per μm³ and ε is −2.2 + 3.0i for the polarisation that absorbs most. The sphere's plasmon needs ε₁ near −3.5 and a small ε₂.", "From 0.3 eV, the lowest energy that is looked at, to 2.68 eV the crystal is hyperbolic: ε₁ is negative for one polarisation and positive for another, and in both larger in size than ε₂. The loss matters least at 1.24 eV, where ε is −17 + 4.5i along b and 5.9 + 0.17i perpendicular to the bc plane. Its upper end is set by the negative ε₁, and just beyond it ε is −3.7 + 3.7i along c."]}, "run_times": {"this_property": ["r²SCAN+rVV10 single point with independent-particle optics (4 atoms, 528 k-points, 68 bands, k·p interpolation between the k-points): 72 s on 4 vCPUs (Intel Xeon)."]}}